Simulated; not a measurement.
{"formula": "RbTlS2", "space_group": "I4/mcm", "property": "band gap", "method": {"name": "HSE06, without phonons or spin–orbit coupling, but for the values that name the coupling", "program": "dft", "known_error": "In our tests on 150 semiconductors to which it gave 1 to 4 eV, HSE06 missed the measured gap by 0.3 eV on average, and was up to about 1 eV too narrow in ionic ones."}, "notes": ["The change that spin–orbit coupling makes to the gap is from HSE06 made self-consistent with it."], "values": {"band_gap_eV": 2.38, "gap_type": "direct", "valence_top_at": "Γ", "conduction_bottom_at": "Γ", "least_direct_gap_eV": 2.38, "band_gap_with_spin_orbit_eV": 2.35, "least_direct_gap_with_spin_orbit_eV": 2.35}, "structure": {"cell": {"a": 7.952, "c": 6.951}, "sites": [["Rb", "4a", 0, 0, 0.25], ["Tl", "4b", 0, 0.5, 0.25], ["S", "8h", 0.1685, 0.6685, 0]], "relaxed_in": "r²SCAN+rVV10", "starting_structure": "a calculated one from the Alexandria database"}, "ground_state": {"method": "r²SCAN+rVV10", "program": "dft", "energy_above_hull_meV_per_atom": 0, "band_gap_eV": 1.78, "band_gap_with_spin_orbit_eV": 1.77, "magnetic_order": "none"}, "run_times": {"this_property": ["HSE06 single point with band energies (8 atoms, 45 k-points, bands at 5 k-points): 10 s on 16 vCPUs (AMD EPYC).", "HSE06 single point (8 atoms, 3×3×3 k-mesh): 9 s on 16 vCPUs (AMD EPYC).", "HSE06+SOC single point (8 atoms, 3×3×3 k-mesh): 27 s on 16 vCPUs (AMD EPYC).", "Together these used 12 vCPU-minutes."]}}